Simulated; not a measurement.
{"formula": "Sr3In(BO3)3", "space_group": "R-3", "property": "large polarons", "method": {"name": "r²SCAN, by Fröhlich's model and Feynman's solution of it, from the band masses, the Born charges and the vibrations at Γ", "program": "dft", "known_error": "In our tests on six simple semiconductors and halides, the electrons' coupling lay within 20% of the value that follows from measurements in five (listed by Devreese, arXiv:cond-mat/0004497) and was half of it in CuCl (whose measured phonon we took from memory), and holes, edges of d or f bands and compounds of Pb, Bi or Po weren't tested."}, "notes": ["Spin–orbit coupling is left out. Where an edge is made of the levels of In, other than s levels, it can change that carrier's mass severalfold, and the other values change with the mass.", "Masses are in electron masses, at the polar phonons' energy from each band edge, and α is the Fröhlich coupling. The model leaves out short-range forces, which can trap a carrier whatever its α.", "Here k is in the reciprocal vectors of the cell that is given.", "The remaining notes are on the crystal's structure and ground state.", "The gap in r²SCAN is typically 20 to 30% too narrow, by our tests."], "caution": "Some of these results are doubtful; see the notes after them.", "structure": {"cell": {"a": 12.188, "c": 9.195}, "sites": [["Sr", "18f", 0.0398, 0.4696, 0.3071], ["In", "3a", 0, 0, 0], ["In", "3b", 0, 0, 0.5], ["B", "18f", 0.0566, 0.1944, 0.2348], ["O", "18f", 0.0055, 0.2634, 0.1825], ["O", "18f", 0.0327, 0.8768, 0.1457], ["O", "18f", 0.0518, 0.1711, 0.383]], "relaxed_in": "r²SCAN", "starting_structure": "a calculated one from the Materials Cloud three-dimensional crystals database, as copied in the data set Massive Atomic Diversity"}, "values": {"electron_frohlich_coupling": 2.95, "electron_polaron_binding_meV": 164, "electron_polaron_mass_m_e": 1.1, "hole_frohlich_coupling": 15.5, "hole_polaron_binding_meV": null, "hole_polaron_mass_m_e": null, "mean_longitudinal_polar_phonon_meV": 53}, "ground_state": {"method": "r²SCAN", "program": "dft", "energy_above_hull_meV_per_atom": 0, "magnetic_order": "none"}, "notes_on_the_results": {"notes": ["ε∞ is 3.10 and ε₀ is 10.4, and 1/ε∞ − 1/ε₀, as a mean over directions, is 0.226. The longitudinal polar modes that screen most lie between 32 and 168 meV. One mean stands for them only roughly.", "Electrons, at Γ: the conductivity mass is 0.60, and α uses ⟨√m⟩² = 0.60. Summed over the polar modes, α is 2.95, and with a mean phonon of 53 meV the length √(ħ/2mω) is 10.9 Å. The polaron is bound by 164 meV, and its mass is 1.1.", "Holes, at a point near k = (0.41, 0.41, 0.39): the conductivity mass is 12, and α uses ⟨√m⟩² = 17. Summed over the polar modes, α is 15.49, and with a mean phonon of 53 meV the length √(ħ/2mω) is 2.1 Å. The polaron is bound by 1500 meV, and its mass is 17000. By direction and band, the masses run from about 6.9 to 27 or more, so one mass stands for them only roughly. The polaron's binding and mass count as no value, since so strongly coupled a carrier may well trap itself and hop, which a large polaron's model doesn't describe."]}, "run_times": {"this_property": ["r²SCAN DFPT Γ-point phonons, permittivity and Born charges with their ground state (32 atoms, 3×3×3 k-mesh, further k-points of its own for the field's response): 61 s on 16 vCPUs (AMD EPYC).", "r²SCAN single point with band energies, 2 runs (32 atoms, 3×3×3 k-mesh): 21 s (bands at 77 k-points) and 38 s (bands at 393 k-points) on 16 vCPUs (AMD EPYC).", "r²SCAN single point with band energies (32 atoms, 3×3×3 k-mesh, bands at 1 k-point): 12 s on 4 vCPUs (AMD EPYC).", "Together these used 33 vCPU-minutes."]}}